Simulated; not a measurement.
{"formula": "La4ZnAl2", "space_group": "R-3m", "property": "plasma frequency and Fermi velocity", "method": {"name": "r²SCAN", "program": "The DFT code and BoltzTraP2 26.3.1", "known_error": "In our tests on 28 metals, its plasma frequencies missed the measured ones by 13% in the median and were mostly too high, most of all in the magnets Fe and FeSn, at 1.7 and 2.6 times the measured."}, "notes": ["BoltzTraP2 interpolated the bands from 132 irreducible k-points. The sums over the Fermi surface are at 300 K, without spin–orbit coupling. The plasma frequency is Drude's, unscreened. All electrons are taken to have one mean free path λ, which isn't calculated. Correlations that make electrons heavier are left out."], "values": {"plasma_frequency_eV": 2.53, "rms_fermi_velocity_1e5_m_per_s": 2.81, "resistivity_times_mean_free_path_1e-16_ohm_m2": 22.9, "lowest_plasma_frequency_eV": 2.42, "highest_plasma_frequency_eV": 2.59, "resistivity_times_mean_free_path_along_best_axis_1e-16_ohm_m2": 21.8, "resistivity_times_mean_free_path_along_worst_axis_1e-16_ohm_m2": 25.5}, "structure": {"cell": {"a": 5.341, "c": 25.889}, "sites": [["La", "6c", 0, 0, 0.1267], ["La", "6c", 0, 0, 0.3779], ["Zn", "3a", 0, 0, 0], ["Al", "6c", 0, 0, 0.2517]], "relaxed_in": "r²SCAN", "starting_structure": "a calculated one from the Alexandria database"}, "ground_state": {"method": "r²SCAN", "program": "dft", "energy_above_hull_meV_per_atom": 101, "magnetic_order": "none"}, "notes_on_the_results": {"notes": ["The plasma frequency is 2.59 eV in the ab plane and 2.42 along c, with a root mean square of 2.53. On their own k-mesh, these sums have 0.94 states per eV and atom at the Fermi level.", "The resistivity times λ is 21.8 × 10⁻¹⁶ Ω m² in the ab plane and 25.5 along c, with a harmonic mean of 22.9."]}, "run_times": {"this_property": ["r²SCAN single point with band energies (7 atoms, 242 k-points, bands at 48 k-points): 22 s on 4 vCPUs (Intel Xeon).", "r²SCAN single point with band energies, 2 runs (7 atoms, 242 k-points): 13 s (bands at 132 k-points) and 40 s (bands at 320 k-points) on 16 vCPUs (Intel Xeon).", "BoltzTraP2, band interpolation and Boltzmann transport, 2 runs (7 atoms, 6 bands): 2 s (132 irreducible k-points) and 3 s (48 irreducible k-points) on 4 vCPUs (AMD EPYC).", "Together these used 16 vCPU-minutes."]}}